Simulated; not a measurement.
{"title": "On bare β-Ga₂O₃(010), one Ga atom takes 3 OiPr", "sort": "removal by an acid", "process": "A model of a step in thermal atomic layer etching. Materials and reagents are varied systematically, so this pair needn't be a known or workable etch.", "surface": "bare β-Ga₂O₃(010). The reacting atom is one of the top Ga atoms, chosen for its low coordination. It starts with 3 O as neighbours.", "notation": "Each energy is that of its equation's right side less the left, so it's negative where energy is released. What isn't in square brackets is a gas. OiPr is isopropoxide.", "series": [{"series": "On oxides, a metal atom takes 3 OiPr", "what_changes": "the surface", "here": "bare β-Ga₂O₃(010)"}, {"series": "On bare β-Ga₂O₃(010), one Ga atom takes 3 of an anionic ligand", "what_changes": "the ligand", "here": "OiPr"}, {"series": "On bare β-Ga₂O₃(010), one Ga atom takes one OiPr after another", "what_changes": "their number", "here": 3}, {"series": "On oxides, a metal atom takes as many OiPr as its valence", "what_changes": "the surface", "here": "bare β-Ga₂O₃(010)"}], "method": {"slab": "The slab was cut from the bulk crystal, with 6 planes, of which the lowest 2 are held. Its back is bare and relaxed. For this record DFT relaxed all but the 40 held atoms of the slab's 120 (Ga₄₈O₇₂), in a periodic cell of 11.59 by 12.21 Å at 104° (1.37 nm²) that is 27.5 Å high.", "dft": "Plane-wave PAW DFT in our DFT code, with a cutoff of 570 eV (around which the plane waves fade out), the Γ point alone, Gaussian smearing of 0.02 eV and a dipole correction. Each gas is one molecule in a box, at the same cutoff. Structures were converged on r²SCAN+rVV10's own forces, to 0.03 eV/Å unless a doubt says otherwise, by our optimiser, in which a learned potential only chooses the next point. Each energy is then a single point with a search for lower electronic states, magnetic ones included. The values in HSE06-D3(BJ), rev-vdW-DF2, RPBE and ωB97M-V are such single points on r²SCAN+rVV10's structures, and not those methods' own minima or saddles. RPBE has no dispersion term, so can put a state that dispersion binds, as it does a large adsorbed molecule, far too high.", "search": "Each changed surface was searched with the potential PET-MAD-S 1.6, learned from r²SCAN without spin, with D3(BJ) added, in 432 to 576 relaxations from random starts, short hot dynamics, ligands placed anew, hops of anions and hops of protons. Only forms in which every ligand is whole and bonded to the reacting atom, and no other metal atom has moved by over 1.6 Å, were counted. Those counts include a deeper search, from new starts and with more moves of anions, for the surface with 2 OiPr on its Ga atom and 2 H on its O atoms, the surface with 3 OiPr on its Ga atom and 3 H on its O atoms and the surface without its Ga atom and with 3 H in its place. The vacancy was also searched without the limit on moves, which gained 0.1 eV at most. More starts were then made from these states' forms and their relatives' (with other ligands, or more or fewer, on this slab or a like one), and most were first relaxed and ranked with a second learned potential. Such a start led DFT to the given form of [the surface with 3 OiPr on its Ga atom and 3 H on its O atoms]. This record's counts and times leave out that ranking, and the starts that weren't kept. Molecules' shapes and spins were searched with the learned potential OrbMol-v2. DFT relaxed the lowest one or few of each, and its own lowest is given. A lower form may exist.", "crystal": "The bulk crystal is Ga₂O₃ in the space group C2/m, relaxed in r²SCAN+rVV10, with a 7×7×4 mesh of k-points."}, "known_errors": ["This sort missed our check against whether acetylacetone etches oxide powders continuously, a little or not at all, which tests only an order. Over 9 cases, the energy of an atom's whole removal from one flat face in r²SCAN+rVV10 put 7 of 20 like pairs (35%) in the measured order, where the mark was 75% and chance gives 50%. So these energies alone don't tell which oxides an acid etches. No other acid was tested. Split afterwards, 4 of 6 pairs of one valence were right, but only 3 of the other 14. The likely reason is that these energies lack the entropy of the gas that is used up, and so favour a metal that takes more ligands.", "A search with twice the effort and another seed led DFT to a form of one of the changed surfaces over 0.1 eV lower in 11 of 46 repeated cases (by up to 1.33 eV). Those repeats were made without any deeper search. On halides, slabs with 1.5 to 2.1 times the atoms changed 12 cases' energies by 0.076 eV on average (2.1% of their mean size), and by at most 0.22. VASP, on the same structures and where it found the same total moments, changed 26 cases' energies by 0.035 eV on average (1.3% of their mean size), and by at most 0.18. A finer k-mesh changed 24 cases' energies by 0.007 eV on average (0.2% of their mean size), and by at most 0.08.", "With two or more ligands on the atom, one search alone can miss a far lower form. ", "Molecules and crystals passed our check of the changes between like cases, against measured or tabulated enthalpies, which include the vibrations that these energies lack. r²SCAN+rVV10's mean errors, with their shares of the enthalpies' mean size, were 0.17 eV (5%) for 19 sublimations of halides, 0.10 eV (9%) for 13 gaseous dimers and adducts, 0.31 eV (33%) for 9 gas reactions that each exchange two to four F for Cl (half of it from InF₃ alone) and 0.33 eV (35%) for 4 reactions that form gaseous acetylacetonates. In the first two groups its values mostly lie above the enthalpies. On r²SCAN+rVV10's structures the four shares were 4, 8, 50 and 52% in HSE06-D3(BJ); 11, 10, 39 and 46% in rev-vdW-DF2; 43, 42, 41 and 53% in RPBE; 4, 5, 35 and 24% in ωB97M-V.", "Energies are electronic ones, extrapolated to no smearing, with no zero-point, thermal or entropy terms and no spin–orbit coupling. They hold for this slab and coverage, and the slab's size wasn't varied for this case.", "These are differences between minima. No barrier was calculated, nor any decomposition of the ligands, and each gas is the one written molecule, though some would condense or form larger ones."], "values": [{"quantity": "energy to take up the last ligand from its acid", "definition": "[the surface with 2 OiPr on its Ga atom and 2 H on its O atoms] + iPrOH → [the surface with 3 OiPr on its Ga atom and 3 H on its O atoms]", "eV": {"r²SCAN+rVV10": -1.6, "HSE06-D3(BJ)": -1.55, "rev-vdW-DF2": -1.48, "RPBE": -1.16, "ωB97M-V": -1.53}, "agreement": "The 4 methods with dispersion agree on the sign, and span 0.12 eV, or 8% of r²SCAN+rVV10's value. RPBE, without dispersion, has the same sign as r²SCAN+rVV10."}, {"quantity": "energy for the atom to leave with its ligands", "definition": "[the surface with 3 OiPr on its Ga atom and 3 H on its O atoms] → [the surface without its Ga atom and with 3 H in its place] + Ga(OiPr)₃", "eV": {"r²SCAN+rVV10": 5.26, "HSE06-D3(BJ)": 5.21, "rev-vdW-DF2": 4.44, "RPBE": 2.07, "ωB97M-V": 5.32}, "agreement": "The 4 methods with dispersion agree on the sign, and span 0.88 eV, or 17% of r²SCAN+rVV10's value. RPBE, without dispersion, has the same sign as r²SCAN+rVV10."}, {"quantity": "energy of the whole removal from this site", "definition": "[the starting surface] + 3 iPrOH → [the surface without its Ga atom and with 3 H in its place] + Ga(OiPr)₃", "eV": {"r²SCAN+rVV10": -2.1, "HSE06-D3(BJ)": -2.0, "rev-vdW-DF2": -2.02, "RPBE": -1.87, "ωB97M-V": -2.05}, "agreement": "The 4 methods with dispersion agree on the sign, and span 0.10 eV, or 5% of r²SCAN+rVV10's value. RPBE, without dispersion, has the same sign as r²SCAN+rVV10."}, {"quantity": "energy of the whole removal from the bulk crystal", "definition": "[one Ga atom's share of the bulk crystal] + 3 iPrOH → Ga(OiPr)₃ + 1.5 H₂O", "eV": {"r²SCAN+rVV10": 1.88, "HSE06-D3(BJ)": 1.87, "rev-vdW-DF2": 1.51, "RPBE": 1.05, "ωB97M-V": 1.89}, "agreement": "The 4 methods with dispersion agree on the sign, and span 0.38 eV, or 20% of r²SCAN+rVV10's value. RPBE, without dispersion, has the same sign as r²SCAN+rVV10."}], "notes": ["In the search for the surface with 2 OiPr on its Ga atom and 2 H on its O atoms, the learned potential met a form 0.18 eV below its own lowest, in which a ligand was no longer bonded to the reacting atom, and which DFT didn't calculate. That form was passed over, so the state may be metastable.", "With 2 OiPr, 1 of the surface's own O has changed site. That state's energy includes this, on which the methods can differ much.", "With 3 OiPr, 1 of the surface's own O has changed site. That state's energy includes this, on which the methods can differ much.", "With 3 OiPr, the Ga atom has moved 3.5 Å from its site, and is already partly removed.", "Around the vacancy, 1 of the surface's own O has changed site. That state's energy includes this, on which the methods can differ much."], "states": {"about": "All of these are r²SCAN+rVV10's, unless a key names another method. An atom's number is its place in the cell, and a bonded neighbour is any atom within about 1.3 times the sum of the covalent radii. A slab's gap and edges are those of the whole thin slab at its k-points, surface states and underside included, so they aren't the material's own. Where a molecule has no bound empty level, its LUMO is a state of its box. The dipole is the whole cell's, and is positive where its positive end is on top. Numbers differ from state to state. Positions are those of the reacting atom, its ligands and their bonded neighbours, or of the atoms around a vacancy, with the vacuum along +z.", "each": [{"state": "the starting surface", "formula": "Ga₄₈O₇₂", "bonded_neighbours_Å": {"Ga104": "O111 1.73, O116 1.79, O98 1.83"}, "bonds_that_tie_it_to_the_surface_Å": {"Ga104": [1.73, 1.79, 1.83]}, "bader_charges_e": {"Ga104": 1.85}, "gap_eV": {"r²SCAN+rVV10": 1.92, "HSE06-D3(BJ)": 3.11}, "band_edges_from_the_vacuum_eV": {"r²SCAN+rVV10": {"highest_filled": -6.41, "lowest_empty": -4.48}, "HSE06-D3(BJ)": {"highest_filled": -7.19, "lowest_empty": -4.08}}, "dipole_e_Å": 0.0, "positions_Å": "O98 4.44 11.78 12.22; Ga104 4.29 10.41 13.43; O111 2.68 9.92 13.80; O116 5.84 9.57 13.76"}, {"state": "the surface with 2 OiPr on its Ga atom and 2 H on its O atoms", "formula": "Ga₄₈C₆H₁₆O₇₄", "other_starts_relaxed_by_dft_lie_higher_by_eV": [0.13, 0.36, 0.93, 0.96, 1.15, 1.25], "bonded_neighbours_Å": {"Ga104": "O116 1.82, O98 1.83, O122 1.88, O133 1.91", "H121": "O111 0.97", "H144": "O120 1.04"}, "bonds_that_tie_it_to_the_surface_Å": {"Ga104": [1.82, 1.83]}, "ligands'_bonds_to_metal_atoms_Å": ["OiPr: O122–Ga85 2.16, O122–Ga104 1.88", "OiPr: O133–Ga102 1.93, O133–Ga104 1.91"], "rise_from_its_starting_place_Å": 0.31, "bader_charges_e": {"Ga104": 1.96, "O122": -1.21, "O133": -1.22, "sum over the ligands": -1.26}, "gap_eV": {"r²SCAN+rVV10": 1.92, "HSE06-D3(BJ)": 3.1}, "dipole_e_Å": 0.95}, {"state": "the surface with 3 OiPr on its Ga atom and 3 H on its O atoms", "formula": "Ga₄₈C₉H₂₄O₇₅", "other_starts_relaxed_by_dft_lie_higher_by_eV": [0.24, 0.53, 0.55, 1.59, 1.64, 1.69, 1.7], "bonded_neighbours_Å": {"Ga104": "O135 1.82, O112 1.92, O124 1.95, O116 1.96, O146 2.02", "H121": "O98 0.98", "H122": "O111 0.97", "H123": "O118 1.01"}, "bonds_that_tie_it_to_the_surface_Å": {"Ga104": [1.92, 1.96]}, "ligands'_bonds_to_metal_atoms_Å": ["OiPr: O124–Ga102 1.89, O124–Ga104 1.95", "OiPr: O135–Ga104 1.82", "OiPr: O146–Ga104 2.02, O146–Ga108 1.91"], "rise_from_its_starting_place_Å": 1.68, "bader_charges_e": {"Ga104": 1.99, "O124": -1.22, "O135": -1.22, "O146": -1.22, "sum over the ligands": -1.94}, "gap_eV": {"r²SCAN+rVV10": 2.03, "HSE06-D3(BJ)": 3.22}, "band_edges_from_the_vacuum_eV": {"r²SCAN+rVV10": {"highest_filled": -5.61, "lowest_empty": -3.58}, "HSE06-D3(BJ)": {"highest_filled": -6.45, "lowest_empty": -3.23}}, "dipole_e_Å": 0.61, "positions_Å": "O98 4.35 11.75 12.31; Ga102 7.11 12.98 13.75; Ga104 7.31 9.98 15.11; Ga108 5.83 7.96 13.55; O111 11.41 11.92 14.87; O112 8.69 10.05 13.78; O116 6.08 9.86 13.59; O118 5.93 5.98 13.72; H121 4.95 11.28 12.94; H122 10.86 12.68 15.15; H123 6.90 5.87 13.98; O124 6.85 11.87 15.25; C125 6.41 12.42 16.53; C126 6.96 13.82 16.72; C127 4.90 12.35 16.60; H128 6.86 11.76 17.28; H129 6.48 14.53 16.04; H130 8.04 13.85 16.55; H131 6.76 14.15 17.74; H132 4.56 11.32 16.46; H133 4.55 12.70 17.57; H134 4.44 12.97 15.82; O135 8.25 10.02 16.67; C136 8.98 8.95 17.25; C137 9.87 8.23 16.24; C138 9.81 9.54 18.38; H139 8.29 8.21 17.67; H140 9.29 7.81 15.42; H141 10.62 8.93 15.85; H142 10.41 7.40 16.72; H143 10.52 10.27 17.98; H144 9.16 10.05 19.09; H145 10.36 8.76 18.91; O146 6.48 8.15 15.34; C147 5.91 7.60 16.55; C148 4.40 7.60 16.44; C149 6.47 6.22 16.82; H150 6.22 8.28 17.34; H151 4.02 8.61 16.25; H152 4.07 6.94 15.63; H153 3.94 7.24 17.36; H154 6.06 5.48 16.13; H155 7.56 6.21 16.73; H156 6.22 5.91 17.84"}, {"state": "iPrOH", "formula": "C₃H₈O", "bonded_neighbours_Å": {"H1": "O2 0.96"}, "bader_charges_e": {"H1": 0.55, "O2": -1.11}}, {"state": "the surface without its Ga atom and with 3 H in its place", "formula": "Ga₄₇H₃O₇₂", "other_starts_relaxed_by_dft_lie_higher_by_eV": [0.09, 0.23], "bonded_neighbours_Å": {"H120": "O98 0.98", "H121": "O110 0.97", "H122": "O115 0.97", "O98": "H120 0.98, Ga64 1.88, Ga88 1.96", "O115": "H122 0.97, Ga107 1.87, Ga86 2.17", "Ga85": "O99 1.89, O71 1.91, O93 1.95, O75 1.95, O114 1.97", "Ga88": "O109 1.82, O70 1.94, O98 1.96, O96 1.98, O113 2.21", "Ga86": "O111 1.84, O72 1.92, O94 2.00, O100 2.02, O115 2.17", "Ga101": "O109 1.77, O112 1.84, O99 1.89, O110 1.98", "O110": "H121 0.97, Ga103 1.92, Ga101 1.98", "Ga103": "O111 1.78, O97 1.87, O114 1.88, O110 1.92"}, "gap_eV": {"r²SCAN+rVV10": 1.98, "HSE06-D3(BJ)": 3.16}, "dipole_e_Å": 0.21, "positions_Å": "Ga85 4.27 -1.89 12.07; Ga86 -1.05 -1.86 12.46; Ga88 6.83 1.89 12.49; O98 7.34 0.01 12.24; Ga101 4.10 1.10 13.76; Ga103 1.73 -1.05 13.75; O110 2.80 0.09 14.86; O115 -2.55 -2.35 13.94; H120 8.28 -0.10 12.50; H121 2.26 0.84 15.15; H122 -1.97 -2.25 14.71"}, {"state": "Ga(OiPr)₃", "formula": "GaC₉H₂₁O₃", "other_starts_relaxed_by_dft_lie_higher_by_eV": [0.06], "bonded_neighbours_Å": {"Ga1": "O13 1.77, O2 1.77, O24 1.77"}, "bader_charges_e": {"Ga1": 1.84, "O2": -1.18, "O13": -1.18, "O24": -1.17}, "homo_lumo_gap_eV": {"r²SCAN+rVV10": 5.29, "HSE06-D3(BJ)": 6.32}, "positions_Å": "Ga1 9.15 9.95 10.09; O2 8.89 10.71 8.51; C3 7.92 11.76 8.36; C4 7.77 12.01 6.88; C5 8.37 13.00 9.11; H6 6.96 11.42 8.77; H7 7.47 11.09 6.36; H8 8.72 12.34 6.46; H9 7.02 12.77 6.69; H10 9.34 13.33 8.74; H11 8.46 12.79 10.18; H12 7.65 13.81 8.99; O13 10.34 8.65 10.26; C14 11.15 8.27 9.14; C15 11.86 6.99 9.53; C16 12.13 9.39 8.80; H17 10.51 8.08 8.27; H18 12.51 7.17 10.39; H19 11.14 6.22 9.80; H20 12.48 6.63 8.71; H21 11.59 10.29 8.51; H22 12.77 9.10 7.96; H23 12.76 9.61 9.66; O24 8.13 10.41 11.46; C25 8.35 9.80 12.74; C26 7.18 10.20 13.62; C27 9.68 10.23 13.32; H28 8.35 8.70 12.63; H29 7.17 11.28 13.75; H30 6.24 9.90 13.17; H31 7.26 9.73 14.61; H32 9.71 11.32 13.42; H33 9.84 9.79 14.31; H34 10.50 9.91 12.68"}, {"state": "H₂O", "formula": "H₂O", "bonded_neighbours_Å": {"H1": "O2 0.96"}, "bader_charges_e": {"H1": 0.57, "O2": -1.14}}]}, "run_times": ["r²SCAN+rVV10 relaxation in our DFT code, with the learned potential PET-MAD choosing the steps, 22 runs (120 to 156 atoms): 56 to 199 s each on 16 vCPUs (AMD EPYC, AMD EPYC 9755, Intel Xeon).", "r²SCAN+rVV10 single point in our DFT code, with a search for lower electronic states, 22 runs (120 to 156 atoms): 66 to 226 s each on 16 vCPUs (AMD EPYC, AMD EPYC 9755, Intel Xeon, Intel Xeon 6975P-C).", "search for low forms with the learned potential PET-MAD and D3(BJ), 9 runs (122 to 156 atoms): 1,312 to 3,270 s each on 16 vCPUs (AMD EPYC, Intel Xeon).", "search for low forms with the learned potential PET-MAD and D3(BJ) (120 atoms): 2,287 s on 32 vCPUs (AMD EPYC).", "rev-vdW-DF2 single point in our DFT code, with a search for lower electronic states, 5 runs (120 to 156 atoms): 42 to 142 s each on 16 vCPUs (AMD EPYC, AMD EPYC 9755, Intel Xeon).", "RPBE single point in our DFT code, with a search for lower electronic states, 5 runs (120 to 156 atoms): 30 to 307 s each on 16 vCPUs (AMD EPYC, AMD EPYC 9755, Intel Xeon).", "HSE06-D3(BJ) single point in our DFT code, with a search for lower electronic states, 2 runs (120 to 122 atoms): 12 to 14 s each on one H200.", "ωB97M-V single point in our DFT code, with a search for lower electronic states, 2 runs (120 to 122 atoms): 27 to 41 s each on one H200.", "HSE06-D3(BJ) single point in our DFT code, with a search for lower electronic states (144 atoms): 345 s on 16 vCPUs (Intel Xeon).", "ωB97M-V single point in our DFT code, with a search for lower electronic states (144 atoms): 1,867 s on 16 vCPUs (Intel Xeon).", "HSE06-D3(BJ) single point in our DFT code, with a search for lower electronic states, 2 runs (122 to 156 atoms): 17 to 21 s each on one H100.", "ωB97M-V single point in our DFT code, with a search for lower electronic states, 2 runs (122 to 156 atoms): 35 to 39 s each on one H100.", "search for a molecule's low forms with the learned potential OrbMol-v2, 3 runs (3 to 34 atoms): 8 to 251 s each on 8 vCPUs (AMD EPYC).", "r²SCAN+rVV10 relaxation of a molecule in our DFT code, with the learned potential OrbMol-v2 choosing the steps, 4 runs (3 to 34 atoms): 14 to 160 s each on 16 vCPUs (AMD EPYC, Intel Xeon).", "r²SCAN+rVV10 single point of a molecule in our DFT code, with a search for lower electronic states, 2 runs (3 to 12 atoms): 32 to 40 s each on 8 vCPUs (AMD EPYC).", "rev-vdW-DF2 single point of a molecule in our DFT code, with a search for lower electronic states, 2 runs (3 to 12 atoms): 18 to 24 s each on 8 vCPUs (AMD EPYC).", "RPBE single point of a molecule in our DFT code, with a search for lower electronic states, 2 runs (3 to 12 atoms): 11 to 14 s each on 8 vCPUs (AMD EPYC).", "HSE06-D3(BJ) single point of a molecule in our DFT code, with a search for lower electronic states, 2 runs (3 to 12 atoms): 20 to 32 s each on 8 vCPUs (AMD EPYC).", "a run of our DFT code that needed more memory (12 atoms): 41 s on 8 vCPUs (AMD EPYC).", "ωB97M-V single point of a molecule in our DFT code, with a search for lower electronic states (12 atoms): 16 s on one H200.", "r²SCAN+rVV10 single point of a molecule in our DFT code, with a search for lower electronic states, 2 runs (34 atoms): 155 to 160 s each on 16 vCPUs (Intel Xeon).", "rev-vdW-DF2 single point of a molecule in our DFT code, with a search for lower electronic states (34 atoms): 53 s on 16 vCPUs (AMD EPYC).", "RPBE single point of a molecule in our DFT code, with a search for lower electronic states (34 atoms): 32 s on 16 vCPUs (Intel Xeon).", "HSE06-D3(BJ) single point of a molecule in our DFT code, with a search for lower electronic states (34 atoms): 14 s on one H100.", "ωB97M-V single point of a molecule in our DFT code, with a search for lower electronic states (34 atoms): 32 s on one H100.", "ωB97M-V single point of a molecule in our DFT code, with a search for lower electronic states (3 atoms): 66 s on 8 vCPUs (AMD EPYC).", "r²SCAN+rVV10 single point of the bulk crystal in our DFT code, with a search for lower electronic states (10 atoms): 12 s on 16 vCPUs (AMD EPYC).", "rev-vdW-DF2 single point of the bulk crystal in our DFT code, with a search for lower electronic states (10 atoms): 10 s on 16 vCPUs (AMD EPYC).", "RPBE single point of the bulk crystal in our DFT code, with a search for lower electronic states (10 atoms): 10 s on 16 vCPUs (AMD EPYC).", "HSE06-D3(BJ) single point of the bulk crystal in our DFT code, with a search for lower electronic states (10 atoms): 19 s on one H100.", "ωB97M-V single point of the bulk crystal in our DFT code, with a search for lower electronic states (10 atoms): 25 s on one H100."]}